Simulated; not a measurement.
{"formula": "Cs2MnF6", "space_group": "Fm-3m", "property": "relaxed structure and formation energy", "method": {"name": "r²SCAN+U (U = 1.7 eV on Mn)", "program": "dft", "known_error": "On oxides and halides with a U in our tests, it missed measured formation enthalpies by 0.03 eV per atom and volumes by 1% on average. Its competing phases and elements may have used one too. Put on one zero, their energies agreed within 0.13 meV per atom in nine of ten, but about one magnetic run in fifty ended in another state."}, "notes": ["A learned potential took the relaxation's first steps, and DFT finished it. No distortion of lower symmetry was looked for, except any that an order of spins or orbitals brings, so the crystal may be unstable against one.", "The hull is built from a list of measured and predicted phases of these elements, in the same method. Most of those were relaxed by a learned potential and then loosely by DFT, which in a few left the potential's cell as it was.", "The energies of the metals with a U, and of O₂, F₂ and Cl₂, each have a shift that is fitted to measured formation enthalpies.", "In our tests on fluorides of Cr and Co, the method favoured the metal's higher valence by about 0.2 eV per metal atom, which bears on the energy above the hull.", "The formation energy is relative to bcc Cs, Mn's fitted energy and F₂'s fitted energy.", "In our tests on five chlorides and bromides, the gap in r²SCAN with a U was up to 1.5 eV too narrow. We have tested no fluoride, whose gap may be several eV too narrow.", "r²SCAN+U can choose the wrong magnetic order, or give one to a crystal that really has none."], "caution": "Some of these results are doubtful; see the notes after them.", "structure": {"cell": {"a": 8.945}, "sites": [["Cs", "8c", 0.25, 0.25, 0.25], ["Mn", "4a", 0, 0, 0], ["F", "24e", 0.203, 0, 0]], "relaxed_in": "r²SCAN+U (U = 1.7 eV on Mn)", "before_relaxation": {"source": "a calculated one from the Materials Project", "space_group": "Fm-3m", "cell": {"a": 8.908}, "sites": [["Cs", "8c", 0.25, 0.25, 0.25], ["Mn", "4a", 0, 0, 0], ["F", "24e", 0.2041, 0, 0]]}}, "values": {"formation_energy_eV_per_atom": -2.954, "energy_above_hull_meV_per_atom": 0, "band_gap_eV": 3.99, "gap_is_direct": false, "least_direct_gap_eV": 4.14, "density_g_per_cm3": 4.03, "volume_Å3_per_atom": 19.88, "magnetic_order": "ferromagnetic", "kind_of_order_is_decided_in_this_method": false, "net_moment_μB_per_formula_unit": 3.0, "dimensions_of_bonding": 3, "is_polar": false, "nearest_neighbours_Å": {"Mn–F": 1.82, "Cs–F": 3.19}, "neighbours": {"Cs": "12 F at 3.19 Å [distorted CsF₁₂ cuboctahedron]", "Mn": "6 F at 1.82 Å [MnF₆ octahedron]", "F": "1 Mn at 1.82 Å and 4 Cs at 3.19 Å"}, "shortest_distances_of_other_pairs_Å": {"Cs–Mn": 3.87}, "lowest_mixture_of_other_formulas": [{"formula": "Cs3MnF7", "space_group": "P4/mbm", "share_of_atoms": 0.611, "formation_energy_eV_per_atom": -2.943, "structure_is_from": "the Materials Project"}, {"formula": "CsMnF5", "space_group": "Pmc2_1", "share_of_atoms": 0.389, "formation_energy_eV_per_atom": -2.809, "structure_is_by_analogy": true}], "energy_above_that_mixture_meV_per_atom": -63}, "measured": ["The measured highest infrared-active phonon that isn't an LO mode is 619 cm⁻¹, by infrared absorption, on a powder (Butucelba, thesis, 1971).", "Measured: density 4.068 g/cm³ (K2PtCl6 type, X-ray density)."], "notes_on_the_results": {"notes": ["Another state ties with parallel spins, which are shown by convention.", "The lowest orders that were compared lie within 1 meV per magnetic atom of each other, so in this method the crystal would order only below about 10 K, if at all, unless other pairs of spins couple more strongly.", "Another structure of this formula, one built by analogy with a form of K₂MnF₆, in space group P6_3mc, lies 4 meV per atom above the crystal, which counts as a tie, and its volume is about 5% smaller.", "The relaxed crystal is itself among the listed phases, one from the Materials Project, and the Materials Project or the COD lists a sample in its space group.", "The magnetic order is undecided, since the lowest states are too close to rank with confidence.", "The gap depends on the order: in r²SCAN+U and on the same k-points, another state, with opposed spins and no net moment, has a gap that is 0.12 eV wider.", "Occupations of the d shells' natural orbitals, out of 1 for each spin, with U = 1.7 eV on Mn: Mn, majority 0.99 × 3, 0.40 × 2 and minority 0.29 × 2, 0.13 × 3.", "The band gap is indirect, from Γ to X. Both edges of the gap belong to the majority spin. The least direct gap within one spin lies at X."]}, "run_times": {"relaxation_and_ground_state": ["r²SCAN+U single point, 6 runs (spin-polarised): from 5 s (9 atoms, 4×4×4 k-mesh) to 15 s (18 atoms, 108 k-points) on 4 vCPUs, summing to 52 s.", "r²SCAN+U relaxation (9 atoms, 4×4×4 k-mesh, spin-polarised, 5 steps): 12 s on 4 vCPUs (Intel Xeon).", "r²SCAN+U single point (9 atoms, 4×4×4 k-mesh, light settings): 3 s on 4 vCPUs (AMD EPYC).", "r²SCAN+U single point with band energies, 3 runs (9 atoms, 6×6×6 k-mesh, spin-polarised): from 10 s (bands at 32 k-points) to 14 s (bands at 12 k-points) on 4 vCPUs, summing to 37 s.", "Together these used 6.9 vCPU-minutes."]}}